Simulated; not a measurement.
{"formula": "KPb2Cl5", "space_group": "Pbam", "property": "the optical frequencies, with the atoms that move in each", "method": {"name": "lattice dynamics at Γ, starting from the crystal as relaxed in RPBE", "program": "our DFT code", "run_in": "RPBE", "as_run": ["Our DFT code calculated the vibrations at Γ by perturbation theory in RPBE, for the relaxed crystal."], "in_general": "The harmonic frequencies at the zone centre of the primitive cell are calculated in the ground state's own method and magnetic order, for a metal or an insulator. They leave out the longitudinal shift, anharmonicity and the rest of the zone, so they can't show that a crystal is stable. Against 15 or more crystals' measurements, r²SCAN's and HSE06's highest frequency was typically 2 or 3% off, more if soft. Our DFT code gives the force constants, or VASP the forces on displaced atoms, from which our own scripts take them. The scripts impose the crystal's symmetry and the acoustic sum rule, and find the modes."}, "notes": ["Our DFT code calculated the vibrations at Γ by perturbation theory in RPBE, for the relaxed crystal."], "caution": "Some of these results are doubtful; see the notes after them.", "values": {"lowest_optical_vibration_at_Γ_in_cm⁻¹": 11, "highest_vibration_at_Γ_without_the_longitudinal_shift_in_cm⁻¹": 211}, "structure": {"cell": {"a": 10.279, "b": 12.828, "c": 8.943}, "sites": [["K", "4g", 0.1159, 0.3282, 0], ["Pb", "4e", 0, 0, 0.2371], ["Pb", "4h", 0.0796, 0.6592, 0.5], ["Cl", "4f", 0, 0.5, 0.2831], ["Cl", "4g", 0.1696, 0.0607, 0], ["Cl", "4h", 0.163, 0.1, 0.5], ["Cl", "8i", 0.1225, 0.7941, 0.2343]], "relaxed_in": "RPBE", "starting_structure": "a measured one from the Crystallography Open Database"}, "notes_on_the_results": {"notes": ["Optical vibrations at Γ in cm⁻¹, each with the element that has the largest share of its kinetic energy: 11 (50% Cl), 20 (77% Pb), 21 (81% Pb), 23 (81% Pb), 24 (83% Pb), 28 (45% Pb), 29 (72% Pb), 30 (58% Pb), 31 (64% Pb), 31 (84% Pb), 33 (81% Pb), 33 (59% Cl), 33 (66% Pb), 34 (46% Pb), 38 (68% Cl), 40 (57% Pb), 41 (61% Pb), 41 (40% Pb), 43 (45% Cl), 45 (72% Cl), 47 (37% K), 48 (50% K), 48 (44% K), 50 (46% Pb), 51 (57% Cl), 51 (57% Cl), 52 (91% Cl), 52 (54% K), 52 (44% Cl), 55 (54% K), 55 (85% Cl), 56 (40% K), 57 (51% Cl), 59 (38% K), 61 (62% Cl), 61 (53% K), 63 (54% Cl), 63 (48% Cl), 63 (80% Cl), 65 (58% Cl), 65 (72% K), 66 (44% K), 69 (39% Cl), 71 (90% K), 72 (73% Cl), 73 (70% Cl), 73 (40% K), 74 (74% Cl), 79 (69% Pb), 79 (98% Cl), 80 (62% Pb), 82 (89% Cl), 82 (90% Cl), 82 (84% Cl), 83 (85% Cl), 84 (90% Cl), 85 (94% Cl), 86 (95% Cl), 88 (69% Cl), 89 (97% Cl), 97 (94% Cl), 113 (76% Cl), 113 (80% Cl), 118 (81% Cl), 119 (66% Cl), 122 (89% Cl), 123 (83% Cl), 125 (93% Cl), 130 (98% Cl), 130 (91% Cl), 130 (75% Cl), 131 (97% Cl), 133 (97% Cl), 135 (96% Cl), 138 (77% Cl), 139 (93% Cl), 144 (92% Cl), 147 (91% Cl), 147 (87% Cl), 149 (93% Cl), 151 (94% Cl), 151 (90% Cl), 170 (85% Cl), 172 (89% Cl), 172 (82% Cl), 179 (92% Cl), 181 (96% Cl), 184 (98% Cl), 191 (96% Cl), 199 (93% Cl), 202 (91% Cl), 208 (95% Cl), 211 (91% Cl). In a polar crystal these are the transverse frequencies.", "The lowest frequency is too near zero to tell whether the crystal would distort, since for such a vibration a real one under 20 cm⁻¹ can't be told from an imaginary one.", "Each element's frequency in cm⁻¹, if one of its atoms moved in every primitive cell, all in step, with the other atoms held, as a root mean square over sites and directions: K 62, Pb 68 and Cl 117. The root mean square of all the frequencies at Γ, with the three acoustic ones as zero, is 101 cm⁻¹."], "on_the_method": {"caveats": ["The lowest frequency is too near zero to tell whether the crystal would distort, since for such a vibration a real one under 20 cm⁻¹ can't be told from an imaginary one."]}}, "run_times": {"this_calculation": ["Our DFT code, RPBE DFPT Γ-point phonons with their ground state (32 atoms, 8 k-points): 10 min on 16 vCPUs (AMD EPYC)."]}}